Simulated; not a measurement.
{"formula": "InNbO3", "space_group": "R-3", "property": "effective masses", "method": {"name": "r²SCAN without spin–orbit coupling or phonons, as the bare bands' conductivity masses, averaged over each edge's carriers at 300 K", "program": "The DFT code and BoltzTraP2 26.3.1", "known_error": "In our tests against HSE06 with spin–orbit coupling, r²SCAN's mean masses were 8% off for the electrons of 12 semiconductors and 13% off for the holes of nine, which were mostly too light."}, "notes": ["A carrier's mass is the harmonic mean over directions.", "The distance to the next band is the least at one k-point, among the states within 0.1 eV of the edge.", "Coordinates of k are in the reciprocal axes of the conventional cell.", "The remaining notes are on the crystal's structure and ground state.", "The gap of an oxide of Zn, Cd, In or tetravalent Sn in r²SCAN is often half the real one."], "caution": "The crystal's structure or ground state is in some doubt; see the notes after the results.", "structure": {"cell": {"a": 5.294, "c": 21.86}, "sites": [["In", "6c", 0, 0, 0.1156], ["Nb", "6c", 0, 0, 0.3419], ["O", "18f", 0.003, 0.375, 0.95]], "relaxed_in": "r²SCAN", "starting_structure": "a calculated one from the Open Quantum Materials Database"}, "values": {"electron_mass_mₑ": 1.5, "electron_masses_by_direction_mₑ": {"in the ab plane": 1.6, "along c": 1.4}, "electron_density_of_states_mass_mₑ": 6.2, "effective_density_of_conduction_states_at_300_K_per_cm3": 3.9e+20, "conduction_bottom_at": "near k = (0.5, −0.49, 0.03)", "distance_to_the_next_conduction_band_eV": 0.08, "hole_mass_mₑ": 0.58, "hole_masses_by_direction_mₑ": {"in the ab plane": 0.5, "along c": 0.82}, "hole_density_of_states_mass_mₑ": 0.58, "effective_density_of_valence_states_at_300_K_per_cm3": 1.1e+19, "valence_top_at": "Γ", "distance_to_the_next_valence_band_eV": 2.9}, "ground_state": {"method": "r²SCAN", "program": "dft", "energy_above_hull_meV_per_atom": 61, "magnetic_order": "none"}, "notes_on_the_results": {"notes": ["The remaining notes are on the crystal's structure and ground state.", "The crystal's relaxation moved far from the starting structure."]}, "run_times": {"this_property": ["r²SCAN single point with band energies, 2 runs (10 atoms, 81 k-points): 6 s (bands at 1 k-point) and 9 s (bands at 56 k-points) on 4 vCPUs (AMD EPYC).", "r²SCAN single point with band energies, 4 runs (10 atoms, 81 k-points): from 6 s (bands at 264 k-points) to 12 s (bands at 320 k-points) on 16 vCPUs, summing to 40 s.", "BoltzTraP2, band interpolation and Boltzmann transport (10 atoms, 4 bands, 570 irreducible k-points): 6 s on 4 vCPUs (Intel Xeon).", "Together these used 12 vCPU-minutes."]}}